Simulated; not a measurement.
{"formula": "Ti3GeO8", "space_group": "C222", "property": "point defect", "of": {"defect": "interstitial H"}, "method": {"name": "DD-RSH-CAM supercell at one k-point, with the atoms held where r²SCAN left them after a search in PBEsol, and corrected for its size", "program": "Our DFT code for the hybrid's energies, with VASP 6.6.1 for the search and the defect's orbitals, our DFT code for the band gap and the permittivities, and pydefect 0.10.1 for the correction", "known_error": "This sort of defect wasn't checked systematically, but donors' levels deeper than 0.1 eV were 0.4 eV from measured ones on average, and anion vacancies' 0.2 eV. Those checks against measurement, and any on this hybrid's levels in the notes, took its energies from VASP, and weren't repeated with our DFT code's, which are used here."}, "notes": ["Charges from +1 to −1 were calculated, in a supercell of 72 atoms whose images lie 9.6 Å apart. There, at one mean-value k-point, away from Γ, VASP relaxed eleven defect structures with PBEsol, and then, with r²SCAN, the best at each charge that the defect held. A relaxation stops, often at its first step in the second functional, once it is predicted to gain under 4 meV more in the first or 8 meV in the second, and that gain is counted. One that runs out of steps may have up to 50 meV left. The size correction (after Kumagai and Oba) uses a static permittivity of 21 to 34 by axis.", "Only its likeliest places were calculated, so a lower one may have been missed. Only the nearest neighbours are listed, so longer bonds may be left out.", "The remaining notes are on the crystal's structure and ground state.", "The gap in r²SCAN is typically 20 to 30% too narrow, by our tests."], "caution": "Some of these results are doubtful; see the notes after them.", "structure": {"cell": {"a": 5.296, "b": 9.565, "c": 5.297}, "sites": [["Ti", "2a", 0, 0, 0], ["Ti", "4k", 0.25, 0.25, 0.7498], ["Ge", "2c", 0.5, 0, 0.5], ["O", "4g", 0, 0.2047, 0], ["O", "4h", 0, 0.301, 0.5], ["O", "8l", 0.2472, 0.4593, 0.7456]], "relaxed_in": "r²SCAN", "starting_structure": "a calculated one from the Alexandria database"}, "values": {"host_band_gap_eV": 5.08, "stable_charges": [1, 0], "further_charges_may_be_stable": true, "transition_levels": [{"charges": "+1/0", "above_valence_band_eV": 4.18, "below_conduction_band_eV": 0.9}]}, "ground_state": {"method": "r²SCAN", "program": "our DFT code", "energy_above_hull_meV_per_atom": 30, "magnetic_order": "none"}, "notes_on_the_results": {"notes": ["VASP then ran DD-RSH-CAM on three of the defect's structures and on the perfect cell, with the atoms held. Those are the states that were stable in r²SCAN or might become so, and the hybrid hasn't tested any other charge. The valence-band top is the perfect cell's highest level, moved by r²SCAN's step from its k-point to the true top, and the gap of 5.1 eV is DD-RSH-CAM's by our DFT code. DD-RSH-CAM's share of exact exchange falls from 100% at short range to 18% at long range, which is the inverse of the crystal's electronic permittivity, and is half way between at 0.3 Å. Where a band edge is made of d levels whose shell isn't full, DD-RSH-CAM's gap can be far too wide: by 1 to 3 eV in the monoxides from MnO to NiO (Liu et al., 2020, J. Phys.: Condens. Matter 32, 015502). In our tests it is 0.7 eV too wide in TiO₂, whose shell is empty, and in LiCoO₂, whose cobalt has no moment, it is 6.5 eV where HSE06 gives 4.2. Our DFT code then ran each of VASP's DD-RSH-CAM supercells again, with its own PAW files, starting from VASP's spins, and sought no other spin. The hybrid's energies and forces, the potentials for its size corrections and the perfect cell's levels are all our DFT code's. VASP's runs give only the shapes and heights of the defect's orbitals, which decide whether a state counts, and the atoms' shares of the spin.", "As the Fermi level rises through the gap, the defect's charge goes from +1 to 0. (+1/0) lies 4.18 eV above the valence-band top and 0.90 eV below the conduction-band bottom. No negative state was found to be stable in the gap (but no starting structure put a second electron into the first one's distortion).", "Counting from the valence-band top, the study from r²SCAN's energies, in HSE06's gap of 4.0 eV, has (+1/0) at 3.70 eV. That puts (+1/0) 0.26 eV below HSE06's conduction-band bottom. That study's energy at a charge of 0 isn't plain r²SCAN's, whose self-interaction tends to spread a carrier. The trapped electron's energy is taken from its orbital, as calculated in the same structure without that carrier.", "At a charge of +1, it has 1 O at 0.98 Å. At a charge of 0, with one unpaired electron and 89% of the atoms' spin on one Ti, it has 1 O at 0.98 Å.", "At a charge of 0, DD-RSH-CAM leaves a force of 1.0 eV/Å, net of any in the perfect cell, on an atom, so that state might gain up to some tenths of an eV by relaxing."]}, "run_times": {"this_property": ["Our DFT code, r²SCAN DFPT permittivity and Born charges with their ground state (12 atoms, 5×5×5 k-mesh, further k-points of its own for the field's response): 22 s on 4 vCPUs (Intel Xeon 6975P-C).", "Our DFT code, RPA@r²SCAN dielectric matrix at one q-point with its ground state (12 atoms, 6 k-points, 1,204 empty bands, 150 eV screening cutoff): 60 s on 16 vCPUs (AMD EPYC).", "Our DFT code, DD-RSH-CAM single point (12 atoms, 90 k-points): 37 s on 16 vCPUs (AMD EPYC).", "Our DFT code, DD-RSH-CAM's screened stand-in single point with band energies (12 atoms, 90 k-points, bands at 4 k-points): 1.7 min on 16 vCPUs (AMD EPYC).", "Our DFT code, r²SCAN single point (12 atoms, 72 k-points): 13 s on 4 vCPUs (Intel Xeon Platinum 8259CL).", "Our DFT code, HSE06 single point with band energies (12 atoms, 90 k-points, bands at 4 k-points): 68 s on 16 vCPUs (AMD EPYC).", "Our DFT code, r²SCAN single point with band energies (12 atoms, 162 k-points, bands at 4 k-points): 10 s on 4 vCPUs (AMD EPYC 9R45).", "Our DFT code, r²SCAN DFPT Γ-point phonons, permittivity and Born charges with their ground state (12 atoms, 5×5×5 k-mesh, further k-points of its own for the field's response): 3.0 min on 4 vCPUs (Intel Xeon Platinum 8488C).", "pydefect, finite-size charge corrections, 21 runs: 2 to 4 s each on 4 vCPUs, summing to 50 s.", "Our DFT code, DD-RSH-CAM single point of a supercell, 4 runs (1 k-point): from 2.7 min (72 atoms) to 24 min (73 atoms, spin-polarised) on 4 vCPUs (Intel Xeon), summing to 41 min.", "Its runs, timed or not, include those on the perfect crystal, and the semilocal search for the defect's structures."]}}